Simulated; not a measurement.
{"formula": "Tl2RuCl6", "space_group": "I4/mmm", "property": "band gap and magnetic moments under pressure", "method": {"name": "r²SCAN+rVV10, from cells of slightly less and more volume with the shape and atoms relaxed, at 0 K", "program": "dft", "known_error": "In our tests of r²SCAN on nine mostly stiff crystals without moments, the gap's dE/d ln V was on average 1.0 eV from the measured one and its dE/dP 7 meV per GPa, though a soft crystal's error per GPa can be many times that, and those tests say nothing of a magnet's slopes."}, "notes": ["The slopes leave out spin–orbit coupling, which can change them.", "The remaining notes are on the crystal's structure and ground state.", "Without a U, the gap in r²SCAN+rVV10 of a compound with moments on an open d shell can be several times too narrow.", "The magnetic orders were compared without spin–orbit coupling, which is strong on Ru, and can change which is lowest.", "r²SCAN+rVV10 can choose the wrong magnetic order, or give one to a crystal that really has none."], "caution": "Some of these results are doubtful; see the notes after them.", "structure": {"cell": {"a": 6.977, "c": 9.277}, "sites": [["Tl", "4d", 0, 0.5, 0.25], ["Ru", "2a", 0, 0, 0], ["Cl", "4e", 0, 0, 0.2476], ["Cl", "8h", 0.2378, 0.2378, 0]], "relaxed_in": "r²SCAN+rVV10", "starting_structure": "a calculated one, made by putting other elements into a structure from the Materials Project or the Crystallography Open Database and relaxing it with the learned potential PET-OMat"}, "values": {"gap_slope_with_pressure_meV_per_GPa": -42.7, "gap_slope_with_log_volume_eV": 1.06, "least_direct_gap_slope_with_log_volume_eV": 0.85, "log_moment_slope_with_log_volume": 0.25, "hydrostatic_bulk_modulus_GPa": 24.8}, "ground_state": {"method": "r²SCAN+rVV10", "program": "dft", "energy_above_hull_meV_per_atom": 0, "band_gap_eV": 0.3, "band_gap_with_spin_orbit_eV": 0.27, "magnetic_order": "antiferromagnetic"}, "notes_on_the_results": {"notes": ["With 1% less and more volume (steps of 0.01 in ln V), and the shape and atoms relaxed, in the same magnetic order, the pressure changes by +0.25 and −0.24 GPa, which is a bulk modulus of 24.8 GPa. Each 1% of volume changes a by 0.36% and c by 0.28%.", "The r²SCAN+rVV10 gap changes by −11 meV when squeezed and by +10 meV when stretched, so dE/d ln V is 1.06 eV and dE/dP is −42.7 meV per GPa.", "The least direct gap changes by −9 meV when squeezed and by +8 meV when stretched, so its dE/d ln V is 0.85 eV and its dE/dP is −34.2 meV per GPa.", "The integral of the spin density's size, which is 0.24 μB per atom, changes by −0.26% when squeezed and by +0.25% when stretched, so d ln m/d ln V is 0.25.", "A slope of under 1 eV in the volume is within the method's error, so even its sign is unsure.", "The remaining notes are on the crystal's structure and ground state.", "The crystal's relaxation began in space group Fm-3m with 9 atoms in the primitive cell, and didn't keep that symmetry.", "Against the structure on which the magnetic orders were first compared, the lowest one's relaxation strains the crystal by up to 3.7% and shifts atoms by up to 0.06 Å."]}, "run_times": {"this_property": ["r²SCAN+rVV10 relaxation in a fixed cell, 5 runs (18 atoms, 96 k-points, spin-polarised): from 12 s (1 step) to 23 s (3 steps) on 16 vCPUs (Intel Xeon), summing to 83 s.", "r²SCAN+rVV10 single point with band energies, 2 runs (18 atoms, 96 k-points, bands at 40 k-points, spin-polarised): 22 to 24 s each on 16 vCPUs (Intel Xeon).", "Together these used 34 vCPU-minutes."]}}